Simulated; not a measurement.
{"defect": "interstitial Si", "place": "0.3 Å into the amorphous Si₄O₅N₂ from interface 1, Si(001) under Si₄O₅N₂", "stack": "Si₄O₅N₂ on Si(001)", "series": ["interstitial Si in a stack of Si₄O₅N₂ on Si(001), by its depth at interface 1, Si(001) under Si₄O₅N₂"], "model": "The clean cell has 236 atoms and is 11.5 × 11.5 Å in the plane. It repeats 18 Å of Si and 11 Å of amorphous Si₄O₅N₂, with no vacuum. In the plane the Si has r²SCAN's lattice constant (a = 5.444 Å). The film is one small, fully bonded network of about 2.4 g/cm³, which stands in for the glass. The channel's atoms with one, two and three bonds to O or N number 4, 4 and 1 at interface 1, and 4, 5 and 3 at interface 2. The cell is one of 48 networks that were annealed by switching bonds under a model of springs, with six H atoms on chosen sorts of site. The learned potential PET-MAD relaxed the lowest, and r²SCAN chose among eight for a low energy, a clean gap, a small field in the channel and a usual density. The cell was aged until 47 anneals and pushes with PET-MAD proposed nothing that r²SCAN put 0.01 eV lower. r²SCAN then relaxed its atoms and its period. A real interface has many local structures, and this is only one.", "method": "Plane-wave PAW DFT in our DFT code, with waves that fade out about a cutoff of 510 eV and end at 561, the one k-point (¼, ¼, ¼) and 0.01 eV of Gaussian smearing. The meta-GGA r²SCAN and the screened hybrid HSE06 each relaxed all the atoms, at a fixed lattice. The learned potential PET-MAD, which knows no charge, relaxed 82 starts near this site and proposed 32 forms. Rough neutral single points, and then the relaxed states' orbitals, suggested which charges could be stable with the Fermi level between about -1.6 and 2.7 eV on HSE06's scale below. No charge past ±4 was tried, nor past ±2 in a cell that differs from the clean one only by an O atom or an added H. r²SCAN relaxed the likeliest forms, and some that were built by rule, with the charge +2, +1, 0, −1 or −2. In each charge that it held, it also relaxed any new form among the lowest two that another learned potential found from those forms and 32 or more distortions. That search had two rounds, whose starts and forms are counted together, repeats included. The second had more and other distortions, and handed up to twice as many forms to r²SCAN. HSE06 relaxed the lowest of them and further starts, with the charge +2, +1, 0, −1 or −2. Each charge's lowest state was then solved again, in every functional, with a free spin and a search for lower electronic states. A charge counts only if it stays at the defect. Its periodic images are removed by this study's own solution of Komsa and Pasquarello's model, with a Gaussian charge and a fitted dipole between layers of calculated permittivity, lined up at the far atoms. As a check, HSE06 relaxed each state again in a cell of twice the area, without that search. A layer's band edges are calculated apart, in the same functional on a k-mesh, and lined up by the potential at its inner atoms. They are the bulk material's, and lack a thin layer's confinement, though a monolayer's are those of the lone sheet. A crystal's have r²SCAN's shift from spin–orbit coupling, which nothing else has, and a glass's lie in the tails of its bands. No energy has vibrations or temperature.", "known_errors": "Against 10 measured levels of dangling bonds at Si and SiC under SiO₂, HSE06 was 0.58 eV off on average (28% of the gap). That failed our check, as it did no better between like cases than predicting no change. On Si its +1/0 levels were on average 0.31 eV too low (28%), and its 0/−1 levels 0.13 eV too high (12%). On SiC those of a C adatom over a second-layer C, which may not be the measured centre, were 2.01 eV too high (62%). Against 46 measured levels of main-group defects in bulk crystals, placed in the middle of such stacks' channels, HSE06 gave a value for 43, and was 0.13 eV off on average (7% of the gap). That missed our marks, but beat predicting no change between like cases. Against 24 measured levels of transition metals placed likewise, HSE06 was 0.18 eV off on average (13% of the gap). That passed our check. Against 9 measured levels in insulators, which are less surely assigned, HSE06 gave a value for 7, and was 0.54 eV off on average (8% of the insulator's calculated gap), mostly too low. That missed our marks, but beat predicting no change between like cases. Against 36 measured valence offsets at insulators, HSE06 was 0.73 eV off on average (36% of their size), mostly too low. That missed our marks, but beat predicting no change between like cases. HSE06's isotropic hyperfine couplings were a median of 22% from 9 measured ones. That missed our marks, but beat predicting no change between like cases. A 4×4 k-mesh moved r²SCAN's formation energies of seven defects by up to 0.03 eV (about 1%) in a stack on Si that is 12 Å wide, and a Si vacancy's by 0.18 eV (about 5%) in one of 11 Å. The search for forms had one round unless the method says two, and it can miss a lower one, above all in a glass. After one round, a harder search put some charge over 0.1 eV lower in r²SCAN in 18 of 70 random defects, by 0.55 eV on average (19% of those formation energies) and up to 1.3. After two, a third round did so in 8 of 50 others, by 0.47 eV on average (23% of those formation energies) and up to 1.0. A state with fewer than two unpaired electrons had our DFT code's light search for lower electronic states, and its standard one lowered none of 180 such states. In 139 defects, VASP's r²SCAN levels on the same structures differed by 0.02 eV on average (0.8% of the first layer's HSE06 gap).", "notes": ["In HSE06 these atoms have left their sites in the clean stack, by up to 2.4 Å: in charge +2 and +1, O185; in charge −1 and −2, O213. The energies and levels of such a charge include that rearrangement.", "In charge +2 the atoms ended in different forms in HSE06 and r²SCAN, so part of their difference is one of structure.", "In HSE06's charge +2 and +1 one of the stack's own H atoms has left its bond (Si112–H119), which makes another defect. Its energy and levels include that reaction.", "In HSE06's charge +2 and −2 the added atom has pushed one of the stack's own over 2 Å away. The place given is the added atom's, and the trap may lie several Å from it.", "A cell of twice the area moves HSE06's energy of charge +2 by -0.40 eV and +1 by -0.55 eV, so the values aren't converged to better than that.", "In a cell of twice the area, charge −1 didn't stay at the defect or gave no result, so it may be bound only by the small cell.", "The defect may have further levels in its own layer's wider gap, since a charge whose orbital lies in the bands of Si can't be kept on it here.", "At a level outside the gap of Si, one of the two charges would in time give its carrier to those bands. It stays at the defect here, since this thin cell's gap is wider or its own atoms hold it."], "conventions": "Edges, levels and orbitals count from each functional's own valence edge of Si, where that layer comes nearest to the defect. A formation energy has the Fermi level there, and exchanges atoms with Si. A solid element has its r²SCAN structure, a dense k-mesh, and no spin unless it's Cr, Mn, Fe, Co or Ni. Atoms keep their numbers in the clean stack. The near atoms' places count from the defect's centre, with z across the layers. Each is at its periodic image nearest that, so a bond may cross the cell's edge. An IAO charge is an atom's charge in our DFT code's intrinsic atomic orbitals. A distortion includes any shift of whole layers against each other, which so small a cell can exaggerate.", "band_edges_eV": {"HSE06": {"Si": {"valence": 0.0, "conduction": 1.13}, "amorphous Si₄O₅N₂": {"valence": -2.48, "conduction": 3.52}}, "HISS": {"Si": {"valence": 0.0, "conduction": 1.41}, "amorphous Si₄O₅N₂": {"valence": -2.81, "conduction": 4.05}}, "TASK": {"Si": {"valence": 0.0, "conduction": 1.0}, "amorphous Si₄O₅N₂": {"valence": -2.36, "conduction": 4.26}}, "r²SCAN": {"Si": {"valence": 0.0, "conduction": 0.76}, "amorphous Si₄O₅N₂": {"valence": -2.09, "conduction": 2.95}}, "G₀W₀ from HSE06, in the bulk crystal, on HSE06's scale, with no like correction to the defect's levels": {"known_error": "G₀W₀'s edges aren't shown to be better than the hybrids'. It has no vertex terms or vibrations, its gap of Si is 1.41 eV, or 26% over the 1.12 measured at room temperature, and a start from r²SCAN made seven crystals' gaps 6 to 15% narrower.", "Si": {"valence": -0.55, "conduction": 0.86}}}, "lowest held charges as the Fermi level rises through the gap of Si": {"HSE06": ["0"], "HISS": ["0"], "TASK": ["0"], "r²SCAN": ["0"]}, "charge_transition_levels": [{"charges": "+2/+1", "eV": {"HSE06": 0.28, "HISS": 0.38, "TASK": -0.04, "r²SCAN": -0.02}, "against Si": {"in the gap": ["HSE06", "HISS"], "under the valence edge": ["TASK", "r²SCAN"]}, "in_HSE06": {"both_charges_can_be_the_lowest": false, "mass_weighted_distortion_angstrom_root_u": 6.8, "note": "The two charges differ in their bonds, so the distortion and any relaxation energy include that rebonding, which may have a barrier.", "from the edges of Si, eV": {"over_valence": 0.28, "under_conduction": 0.85}, "from the edges of amorphous Si₄O₅N₂, eV": {"over_valence": 2.76, "under_conduction": 3.24}, "eV in a cell of twice the area": 0.13}}, {"charges": "+2/0", "eV": {"HSE06": -0.44, "HISS": -0.34, "TASK": -0.66, "r²SCAN": -0.68}, "against Si": {"under the valence edge": ["HSE06", "HISS", "TASK", "r²SCAN"]}, "in_HSE06": {"both_charges_can_be_the_lowest": true, "mass_weighted_distortion_angstrom_root_u": 24.5, "note": "The two charges differ in their bonds, so the distortion and any relaxation energy include that rebonding, which may have a barrier.", "from the edges of Si, eV": {"over_valence": -0.44, "under_conduction": 1.56}, "from the edges of amorphous Si₄O₅N₂, eV": {"over_valence": 2.05, "under_conduction": 3.96}, "eV in a cell of twice the area": -0.18}}, {"charges": "+1/0", "eV": {"HSE06": -1.15, "HISS": -1.07, "TASK": -1.27, "r²SCAN": -1.34}, "against Si": {"under the valence edge": ["HSE06", "HISS", "TASK", "r²SCAN"]}, "in_HSE06": {"both_charges_can_be_the_lowest": false, "mass_weighted_distortion_angstrom_root_u": 24.5, "note": "The two charges differ in their bonds, so the distortion and any relaxation energy include that rebonding, which may have a barrier.", "from the edges of Si, eV": {"over_valence": -1.15, "under_conduction": 2.28}, "from the edges of amorphous Si₄O₅N₂, eV": {"over_valence": 1.33, "under_conduction": 4.67}, "at the fixed atoms of charge +1": {"vertical_level_eV": 1.07, "relaxation_energy_eV": 2.22}, "eV in a cell of twice the area": -0.49}}, {"charges": "0/−1", "eV": {"HSE06": 2.6, "HISS": 3.06, "TASK": 2.39, "r²SCAN": 2.26}, "against Si": {"over the conduction edge": ["HSE06", "HISS", "TASK", "r²SCAN"]}, "in_HSE06": {"both_charges_can_be_the_lowest": false, "note": "The two charges differ in their bonds, so the distortion and any relaxation energy include that rebonding, which may have a barrier.", "from the edges of Si, eV": {"over_valence": 2.6, "under_conduction": -1.47}, "from the edges of amorphous Si₄O₅N₂, eV": {"over_valence": 5.08, "under_conduction": 0.92}, "at the fixed atoms of charge −1": {"vertical_level_eV": 0.96, "relaxation_energy_eV": 1.64}}}, {"charges": "0/−2", "eV": {"HSE06": 2.11, "HISS": 2.5, "TASK": 2.08, "r²SCAN": 1.82}, "against Si": {"over the conduction edge": ["HSE06", "HISS", "TASK", "r²SCAN"]}, "in_HSE06": {"both_charges_can_be_the_lowest": true, "mass_weighted_distortion_angstrom_root_u": 14.8, "note": "The two charges differ in their bonds, so the distortion and any relaxation energy include that rebonding, which may have a barrier.", "from the edges of Si, eV": {"over_valence": 2.11, "under_conduction": -0.99}, "from the edges of amorphous Si₄O₅N₂, eV": {"over_valence": 4.59, "under_conduction": 1.41}, "eV in a cell of twice the area": 2.04}}, {"charges": "−1/−2", "eV": {"HSE06": 1.63, "HISS": 1.93, "TASK": 1.78, "r²SCAN": 1.38}, "against Si": {"over the conduction edge": ["HSE06", "HISS", "TASK", "r²SCAN"]}, "in_HSE06": {"both_charges_can_be_the_lowest": false, "note": "The two charges differ in their bonds, so the distortion and any relaxation energy include that rebonding, which may have a barrier.", "from the edges of Si, eV": {"over_valence": 1.63, "under_conduction": -0.5}, "from the edges of amorphous Si₄O₅N₂, eV": {"over_valence": 4.11, "under_conduction": 1.89}, "at the fixed atoms of charge −2": {"vertical_level_eV": 1.04, "relaxation_energy_eV": 0.59}}}], "U = E(q+1) + E(q−1) − 2E(q), in eV, by q": {"+1": {"HSE06": -1.43, "HISS": -1.45, "TASK": -1.23, "r²SCAN": -1.31}, "0": {"HSE06": 3.75, "HISS": 4.13, "TASK": 3.66, "r²SCAN": 3.59}, "−1": {"HSE06": -0.97, "HISS": -1.13, "TASK": -0.61, "r²SCAN": -0.88}}, "charge_states": [{"charge": "+2", "formation_energy_eV": {"HSE06": 1.51, "HISS": 1.19, "r²SCAN": 2.04}, "in_HSE06": {"net_spin_moment_mu_B": 0, "atoms": [{"atom": "Si237", "bonds_angstrom": {"N134": 1.778, "Si109": 2.276, "Si100": 2.365, "Si112": 2.413}, "bond_angles_degrees": [91.3, 97.9, 104.6, 106.3, 128.5, 131.5], "iao_charge": 0.39}, {"atom": "Si100", "bonds_angstrom": {"H119": 1.579, "Si93": 2.299, "Si237": 2.365, "Si92": 2.437}, "bond_angles_degrees": [95.4, 95.8, 103.6, 110.0, 113.1, 132.3], "iao_charge": 0.17, "iao_charge_in_the_clean_stack": -0.09}, {"atom": "Si109", "bonds_angstrom": {"O222": 1.674, "Si237": 2.276, "Si105": 2.321, "Si110": 2.409}, "bond_angles_degrees": [94.8, 98.6, 104.1, 106.6, 123.0, 132.3], "iao_charge": 0.5, "iao_charge_in_the_clean_stack": 0.55}, {"atom": "Si115", "bonds_angstrom": {"O199": 1.642, "H119": 1.647, "N136": 1.685, "Si106": 2.215}, "bond_angles_degrees": [95.9, 98.5, 102.0, 107.3, 122.4, 124.5], "iao_charge": 1.16, "iao_charge_in_the_clean_stack": 0.95}, {"atom": "Si112", "bonds_angstrom": {"Si103": 2.334, "Si104": 2.37, "Si118": 2.378, "Si237": 2.413}, "bond_angles_degrees": [98.8, 99.8, 110.2, 111.2, 117.5, 118.8], "iao_charge": -0.1, "iao_charge_in_the_clean_stack": -0.01}, {"atom": "H119", "bonds_angstrom": {"Si100": 1.579, "Si115": 1.647}, "bond_angles_degrees": [135.8], "iao_charge": -0.14, "iao_charge_in_the_clean_stack": -0.1}, {"atom": "Si118", "bonds_angstrom": {"N139": 1.714, "N129": 1.728, "O185": 1.841, "Si112": 2.378}, "bond_angles_degrees": [82.7, 102.9, 105.6, 108.3, 125.6, 134.1], "iao_charge": 1.24, "iao_charge_in_the_clean_stack": 1.19}, {"atom": "N134", "bonds_angstrom": {"Si157": 1.701, "Si237": 1.778, "Si180": 1.783}, "bond_angles_degrees": [108.9, 115.9, 131.4], "iao_charge": -1.11, "iao_charge_in_the_clean_stack": -1.11}], "new_bonds_angstrom": {"Si100–H119": 1.58, "Si100–Si237": 2.37, "Si109–Si237": 2.28, "Si112–Si237": 2.41, "Si115–H119": 1.65, "Si118–O185": 1.84, "N134–Si237": 1.78}, "broken_bonds_angstrom": {"Si100–Si109": 3.32, "Si100–Si115": 2.99, "Si112–H119": 4.34, "Si118–N134": 3.35}, "largest_move_of_a_host_atom_angstrom": {"within 5 Å": 3.71, "beyond": 0.63}, "included_correction_for_periodic_images_eV": 0.31, "near_atoms_angstrom": {"O213": [0.6, -1.17, 0.15], "O199": [-1.42, 0.56, -0.4], "Si157": [1.45, -0.66, 1.44], "H119": [0.33, 0.83, -2.08], "Si115": [-0.86, 1.74, -1.4], "Si117": [0.02, -2.27, -0.97], "O202": [0.55, -0.27, 2.71], "N134": [2.64, 0.43, 0.9], "Si182": [-2.86, 0.35, 0.39], "O188": [-2.33, 0.07, 1.87], "Si237": [3.0, 0.39, -0.84], "N136": [-0.15, 3.15, -0.83], "Si100": [1.75, 1.11, -2.71], "O187": [-0.25, -3.58, -0.07], "O185": [2.41, -2.0, 1.93], "O231": [1.62, 3.25, 1.28], "Si103": [1.77, -2.53, -2.56], "O205": [-3.67, 1.71, 0.04], "Si106": [-2.32, 1.65, -3.07], "Si112": [3.62, -1.9, -1.28], "Si93": [1.74, -0.73, -4.1], "Si180": [4.01, 1.19, 1.76], "Si118": [3.8, -2.72, 0.95], "Si109": [4.31, 2.25, -0.93], "O222": [4.77, 2.17, 0.68], "Si92": [1.82, 3.15, -4.04], "N129": [3.32, -4.17, 1.74], "Si110": [3.81, 4.56, -1.4], "N139": [5.46, -2.53, 1.29], "Si105": [5.71, 1.6, -2.67], "Si104": [5.64, -2.29, -2.46]}}, "change of HSE06's formation energy in a cell of twice the area, eV": -0.4, "higher_forms_without_the_electronic_search": {"HSE06": [{"eV_higher": 0.03, "net_spin_moment_mu_B": 0, "new_bonds_angstrom": {"Si100–Si237": 2.3, "Si109–Si237": 2.24, "Si118–O185": 1.82, "H119–Si237": 1.75, "N134–Si237": 1.74}, "broken_bonds_angstrom": {"Si100–Si109": 3.68, "Si118–N134": 3.38}}], "r²SCAN": [{"eV_higher": 0.23, "net_spin_moment_mu_B": 0, "new_bonds_angstrom": {"Si100–H119": 1.76, "Si109–Si237": 2.34, "Si112–Si237": 2.39, "Si118–O185": 1.85, "H119–Si237": 1.53, "N134–Si237": 1.75}, "broken_bonds_angstrom": {"Si100–Si109": 3.45, "Si112–H119": 3.07, "Si118–N134": 3.31}}, {"eV_higher": 1.09, "net_spin_moment_mu_B": 0, "new_bonds_angstrom": {"Si100–Si237": 2.26, "Si105–Si237": 2.38, "Si109–O231": 1.95, "Si109–Si237": 2.28, "H119–Si237": 1.67}, "broken_bonds_angstrom": {"Si100–Si109": 3.69, "Si105–Si109": 3.59}}, {"eV_higher": 1.39, "net_spin_moment_mu_B": 0, "new_bonds_angstrom": {"Si100–Si237": 2.25, "Si109–Si237": 2.35, "Si115–Si237": 2.56}, "broken_bonds_angstrom": {"Si100–Si109": 3.47}}, {"eV_higher": 1.43, "net_spin_moment_mu_B": 0, "new_bonds_angstrom": {"Si100–Si237": 2.22, "Si109–Si237": 2.25, "H119–Si237": 1.67}, "broken_bonds_angstrom": {"Si100–Si109": 3.85}}, {"eV_higher": 1.47, "net_spin_moment_mu_B": 0, "new_bonds_angstrom": {"Si100–Si237": 2.27, "Si109–Si237": 2.38, "Si115–Si237": 2.26, "N136–Si237": 1.99}, "broken_bonds_angstrom": {"Si100–Si109": 3.28, "Si100–Si115": 2.93}}, {"eV_higher": 1.63, "net_spin_moment_mu_B": 0, "new_bonds_angstrom": {"Si92–Si109": 2.41, "Si100–Si237": 2.29, "H119–Si237": 1.61, "N134–Si237": 1.89, "O222–Si237": 1.66}, "broken_bonds_angstrom": {"Si92–Si100": 3.4, "Si109–O222": 2.99}}, {"eV_higher": 1.78, "net_spin_moment_mu_B": 0, "new_bonds_angstrom": {"Si100–Si237": 2.59, "H119–Si237": 1.75, "N134–Si237": 2.09, "O222–Si237": 1.84}}, {"eV_higher": 2.05, "net_spin_moment_mu_B": 0, "new_bonds_angstrom": {"Si100–Si237": 2.63, "O222–Si237": 1.83, "O231–Si237": 1.96}}]}}, {"charge": "+1", "formation_energy_eV": {"HSE06": 1.79, "HISS": 1.58, "r²SCAN": 2.02}, "in_HSE06": {"net_spin_moment_mu_B": 1, "atoms": [{"atom": "Si237", "bonds_angstrom": {"H119": 1.534, "N134": 1.774, "Si109": 2.239, "Si100": 2.302}, "bond_angles_degrees": [101.2, 102.4, 104.0, 105.2, 105.8, 135.5], "iao_charge": 0.49}, {"atom": "Si112", "bonds_angstrom": {"Si118": 2.292, "Si103": 2.312, "Si104": 2.326}, "bond_angles_degrees": [116.5, 116.9, 126.6], "iao_charge": -0.08, "iao_charge_in_the_clean_stack": -0.01}, {"atom": "Si100", "bonds_angstrom": {"Si237": 2.302, "Si93": 2.315, "Si115": 2.332, "Si92": 2.447}, "bond_angles_degrees": [102.1, 103.9, 104.0, 105.7, 117.8, 124.5], "iao_charge": -0.1, "iao_charge_in_the_clean_stack": -0.09}, {"atom": "Si109", "bonds_angstrom": {"O222": 1.682, "Si237": 2.239, "Si105": 2.325, "Si110": 2.374}, "bond_angles_degrees": [94.6, 98.9, 107.1, 112.0, 117.6, 126.7], "iao_charge": 0.47, "iao_charge_in_the_clean_stack": 0.55}, {"atom": "H119", "bonds_angstrom": {"Si237": 1.534}, "iao_charge": -0.13, "iao_charge_in_the_clean_stack": -0.1}, {"atom": "Si118", "bonds_angstrom": {"N139": 1.717, "N129": 1.734, "O185": 1.86, "Si112": 2.292}, "bond_angles_degrees": [82.1, 103.7, 106.1, 114.8, 125.2, 125.6], "iao_charge": 1.19, "iao_charge_in_the_clean_stack": 1.19}, {"atom": "N134", "bonds_angstrom": {"Si157": 1.699, "Si237": 1.774, "Si180": 1.78}, "bond_angles_degrees": [110.1, 118.4, 130.5], "iao_charge": -1.11, "iao_charge_in_the_clean_stack": -1.11}], "new_bonds_angstrom": {"Si100–Si237": 2.3, "Si109–Si237": 2.24, "Si118–O185": 1.86, "H119–Si237": 1.53, "N134–Si237": 1.77}, "broken_bonds_angstrom": {"Si100–Si109": 3.61, "Si112–H119": 2.07, "Si118–N134": 3.43}, "largest_move_of_a_host_atom_angstrom": {"within 5 Å": 1.61, "beyond": 0.63}, "hirshfeld_spins": {"Si112": 0.43, "Si118": 0.12, "Si237": 0.08}, "hyperfine_couplings_MHz": [{"atom": "Si112", "isotope": "Si-29", "isotropic": -77.7, "principal_values": [-198.9, -19.2, -14.9]}, {"atom": "Si237", "isotope": "Si-29", "isotropic": -85.7, "principal_values": [-114.0, -71.9, -71.2]}, {"atom": "H119", "isotope": "H-1", "isotropic": 12.1, "principal_values": [0.8, 2.4, 33.2]}, {"atom": "Si118", "isotope": "Si-29", "isotropic": -0.8, "principal_values": [-19.2, 6.3, 10.6]}], "included_correction_for_periodic_images_eV": 0.08, "near_atoms_angstrom": {"O213": [0.64, -1.2, 0.13], "O199": [-1.36, 0.51, -0.51], "Si157": [1.49, -0.67, 1.4], "Si115": [-0.65, 1.65, -1.53], "Si117": [0.03, -2.29, -0.98], "O202": [0.61, -0.28, 2.69], "Si182": [-2.77, 0.33, 0.31], "N134": [2.67, 0.43, 0.86], "O188": [-2.24, 0.03, 1.8], "Si237": [2.82, 0.72, -0.88], "Si100": [1.35, 1.16, -2.61], "N136": [-0.2, 3.18, -0.83], "O187": [-0.29, -3.58, -0.05], "O185": [2.45, -2.02, 1.91], "O231": [1.61, 3.24, 1.27], "H119": [3.59, -0.52, -1.36], "O205": [-3.59, 1.7, 0.03], "Si103": [1.74, -2.58, -2.57], "Si106": [-2.3, 1.67, -3.04], "Si93": [1.68, -0.67, -3.99], "Si180": [4.03, 1.18, 1.72], "Si112": [3.69, -2.58, -1.32], "Si118": [3.85, -2.79, 0.96], "Si109": [4.29, 2.41, -0.92], "O222": [4.78, 2.19, 0.68], "Si92": [1.78, 3.12, -4.0], "N129": [3.39, -4.18, 1.88], "N139": [5.52, -2.53, 1.28], "Si110": [3.82, 4.69, -1.4], "Si105": [5.69, 1.64, -2.6], "Si104": [5.69, -2.35, -2.48]}}, "change of HSE06's formation energy in a cell of twice the area, eV": -0.55, "higher_forms_without_the_electronic_search": {"r²SCAN": [{"eV_higher": 0.23, "net_spin_moment_mu_B": 1, "new_bonds_angstrom": {"Si109–Si237": 2.33, "Si112–Si237": 2.4, "Si118–O185": 1.86, "H119–Si237": 1.49, "N134–Si237": 1.77}, "broken_bonds_angstrom": {"Si100–Si109": 3.16, "Si112–H119": 2.89, "Si118–N134": 3.32}}, {"eV_higher": 0.33, "net_spin_moment_mu_B": 1, "new_bonds_angstrom": {"Si100–H119": 1.6, "Si100–Si237": 2.42, "Si109–Si237": 2.29, "Si112–Si237": 2.43, "Si118–O185": 1.86, "N134–Si237": 1.78}, "broken_bonds_angstrom": {"Si100–Si109": 3.29, "Si112–H119": 3.75, "Si118–N134": 3.34}}, {"eV_higher": 0.42, "net_spin_moment_mu_B": 1, "new_bonds_angstrom": {"Si100–H119": 1.64, "Si100–Si237": 2.32, "Si109–Si237": 2.31, "Si112–Si237": 2.43, "Si118–O185": 1.85, "N134–Si237": 1.79}, "broken_bonds_angstrom": {"Si92–Si100": 2.74, "Si100–Si109": 3.59, "Si112–H119": 3.74, "Si118–N134": 3.35}}, {"eV_higher": 1.13, "net_spin_moment_mu_B": 1, "new_bonds_angstrom": {"Si100–Si237": 2.23, "Si109–Si237": 2.25, "H119–Si237": 1.71}, "broken_bonds_angstrom": {"Si100–Si109": 3.77}}, {"eV_higher": 1.27, "net_spin_moment_mu_B": 1, "new_bonds_angstrom": {"Si100–Si237": 2.31, "Si109–Si237": 2.36, "Si115–Si237": 2.4, "N136–Si237": 2.14}, "broken_bonds_angstrom": {"Si100–Si109": 3.37}}, {"eV_higher": 1.41, "net_spin_moment_mu_B": 1, "new_bonds_angstrom": {"Si100–Si237": 2.42, "Si115–Si237": 2.31, "O213–Si237": 1.91}, "broken_bonds_angstrom": {"Si100–Si115": 3.0}}, {"eV_higher": 1.64, "net_spin_moment_mu_B": 1, "new_bonds_angstrom": {"Si109–Si237": 2.37, "O222–Si237": 1.66}, "broken_bonds_angstrom": {"Si109–O222": 2.85}}]}}, {"charge": "0", "formation_energy_eV": {"HSE06": 0.64, "HISS": 0.51, "r²SCAN": 0.69}, "in_HSE06": {"net_spin_moment_mu_B": 0, "atoms": [{"atom": "Si237", "bonds_angstrom": {"O213": 1.633, "O199": 1.66, "Si115": 2.331, "Si157": 2.389}, "bond_angles_degrees": [93.8, 97.3, 98.5, 99.0, 120.7, 137.4], "iao_charge": 0.86}, {"atom": "Si115", "bonds_angstrom": {"N136": 1.704, "Si100": 2.321, "Si237": 2.331, "Si106": 2.348}, "bond_angles_degrees": [103.1, 103.6, 104.5, 113.0, 115.1, 117.8], "iao_charge": 0.43, "iao_charge_in_the_clean_stack": 0.95}, {"atom": "O199", "bonds_angstrom": {"Si182": 1.602, "Si237": 1.66}, "bond_angles_degrees": [132.1], "iao_charge": -0.91, "iao_charge_in_the_clean_stack": -0.89}, {"atom": "Si157", "bonds_angstrom": {"O185": 1.616, "O202": 1.621, "N134": 1.75, "Si237": 2.389}, "bond_angles_degrees": [101.6, 104.8, 108.2, 110.3, 114.1, 117.9], "iao_charge": 1.34, "iao_charge_in_the_clean_stack": 1.73}, {"atom": "O213", "bonds_angstrom": {"Si237": 1.633, "Si117": 1.643}, "bond_angles_degrees": [126.8], "iao_charge": -0.92, "iao_charge_in_the_clean_stack": -0.9}], "new_bonds_angstrom": {"Si115–Si237": 2.33, "Si157–Si237": 2.39, "O199–Si237": 1.66, "O213–Si237": 1.63}, "broken_bonds_angstrom": {"Si115–O199": 3.03, "Si157–O213": 2.98}, "largest_move_of_a_host_atom_angstrom": {"within 5 Å": 1.14, "beyond": 0.63}, "included_correction_for_periodic_images_eV": 0.0, "near_atoms_angstrom": {"Si237": [0.0, 0.0, 0.0], "O213": [0.67, -1.17, -0.92], "O199": [-1.6, -0.41, -0.2], "Si115": [0.05, 1.75, -1.54], "Si157": [1.19, -0.64, 1.97], "Si117": [-0.01, -2.61, -1.32], "Si182": [-2.94, 0.13, 0.49], "O188": [-2.54, 0.18, 2.05], "O202": [0.67, 0.28, 3.2], "O185": [0.91, -2.16, 2.44], "N134": [2.91, -0.68, 1.65], "O187": [-0.16, -3.43, 0.09], "N136": [-0.12, 3.34, -0.95], "Si100": [2.04, 1.41, -2.68], "Si106": [-1.89, 1.45, -2.83], "O231": [1.5, 3.25, 1.17], "O205": [-3.45, 1.57, 0.01]}}, "change of HSE06's formation energy in a cell of twice the area, eV": 0.11, "higher_forms_without_the_electronic_search": {"r²SCAN": [{"eV_higher": 0.74, "net_spin_moment_mu_B": 0, "new_bonds_angstrom": {"Si106–O199": 1.64, "Si114–O199": 1.62, "Si115–Si237": 2.36, "Si117–Si237": 2.35, "Si157–Si237": 2.41, "Si182–O213": 1.59, "O213–Si237": 1.66}, "broken_bonds_angstrom": {"Si106–Si114": 3.07, "Si115–O199": 3.27, "Si117–O213": 2.98, "Si157–O213": 3.53, "Si182–O199": 2.86}}, {"eV_higher": 0.77, "net_spin_moment_mu_B": 0, "new_bonds_angstrom": {"Si115–Si116": 2.44, "N136–Si237": 1.75, "Si157–Si237": 2.38, "O199–Si237": 1.66, "O213–Si237": 1.66}, "broken_bonds_angstrom": {"Si115–O199": 3.32, "Si116–N136": 3.28, "Si157–O213": 2.84}}, {"eV_higher": 1.24, "net_spin_moment_mu_B": 0, "new_bonds_angstrom": {"Si115–Si116": 2.41, "N136–Si237": 1.77, "O199–Si237": 1.64, "O213–Si237": 1.61}, "broken_bonds_angstrom": {"Si115–O199": 3.33, "Si116–N136": 3.23, "Si117–O213": 3.4}}, {"eV_higher": 1.42, "net_spin_moment_mu_B": 0, "new_bonds_angstrom": {"Si100–Si106": 2.56, "Si100–Si237": 2.22, "Si109–Si237": 2.46, "Si115–Si117": 2.39, "Si115–O213": 1.62, "Si115–Si237": 2.39, "N136–Si237": 1.77}, "broken_bonds_angstrom": {"Si100–Si109": 3.85, "Si100–Si115": 3.35, "Si106–Si115": 3.7, "Si115–N136": 3.34, "Si117–O213": 3.29}}, {"eV_higher": 1.65, "net_spin_moment_mu_B": 0, "new_bonds_angstrom": {"Si100–Si237": 2.31, "Si109–Si237": 2.25, "H119–Si237": 1.49, "N134–Si237": 1.78}, "broken_bonds_angstrom": {"Si100–Si109": 3.56, "Si112–H119": 2.58, "Si118–N134": 3.51}}, {"eV_higher": 2.06, "net_spin_moment_mu_B": 0, "new_bonds_angstrom": {"Si100–Si237": 2.42, "Si109–Si237": 2.3, "Si112–Si237": 2.45, "Si118–O185": 1.87, "H119–Si237": 1.54, "N134–Si237": 1.83}, "broken_bonds_angstrom": {"Si100–Si109": 3.31, "Si112–H119": 2.68, "Si118–N134": 3.35}}, {"eV_higher": 2.45, "net_spin_moment_mu_B": 0, "new_bonds_angstrom": {"Si100–Si237": 2.26, "Si109–Si237": 2.27}, "broken_bonds_angstrom": {"Si100–Si109": 3.5}}, {"eV_higher": 2.63, "net_spin_moment_mu_B": 0, "new_bonds_angstrom": {"Si100–Si237": 2.38, "Si115–Si237": 2.22, "O213–Si237": 1.92}, "broken_bonds_angstrom": {"Si100–Si115": 3.12}}, {"eV_higher": 2.84, "net_spin_moment_mu_B": 0, "new_bonds_angstrom": {"Si109–Si237": 2.27, "O222–Si237": 1.68}, "broken_bonds_angstrom": {"Si109–O222": 2.91}}]}}, {"charge": "−1", "formation_energy_eV": {"HSE06": 3.23, "HISS": 3.57, "r²SCAN": 2.94}, "in_HSE06": {"net_spin_moment_mu_B": 1, "atoms": [{"atom": "Si237", "bonds_angstrom": {"O213": 1.637, "O199": 1.678, "N136": 1.827}, "bond_angles_degrees": [96.5, 97.7, 112.3], "iao_charge": 1.04}, {"atom": "Si115", "bonds_angstrom": {"N136": 1.722, "Si100": 2.325, "Si106": 2.328, "Si116": 2.389}, "bond_angles_degrees": [99.3, 105.7, 107.2, 111.4, 113.6, 117.5], "iao_charge": 0.4, "iao_charge_in_the_clean_stack": 0.95}, {"atom": "O199", "bonds_angstrom": {"Si182": 1.594, "Si237": 1.678}, "bond_angles_degrees": [130.1], "iao_charge": -0.92, "iao_charge_in_the_clean_stack": -0.89}, {"atom": "Si116", "bonds_angstrom": {"N131": 1.752, "Si101": 2.309, "Si107": 2.319, "Si115": 2.389}, "bond_angles_degrees": [98.8, 100.3, 101.4, 115.2, 116.0, 119.6], "iao_charge": 0.41, "iao_charge_in_the_clean_stack": 0.85}, {"atom": "N136", "bonds_angstrom": {"Si178": 1.695, "Si115": 1.722, "Si237": 1.827}, "bond_angles_degrees": [101.3, 109.7, 145.8], "iao_charge": -1.1, "iao_charge_in_the_clean_stack": -1.11}, {"atom": "Si117", "bonds_angstrom": {"O187": 1.699, "Si103": 2.345, "Si108": 2.409}, "bond_angles_degrees": [106.8, 108.7, 109.2], "iao_charge": 0.43, "iao_charge_in_the_clean_stack": 1.08}, {"atom": "O213", "bonds_angstrom": {"Si157": 1.594, "Si237": 1.637}, "bond_angles_degrees": [146.6], "iao_charge": -0.91, "iao_charge_in_the_clean_stack": -0.9}], "new_bonds_angstrom": {"Si115–Si116": 2.39, "N136–Si237": 1.83, "O199–Si237": 1.68, "O213–Si237": 1.64}, "broken_bonds_angstrom": {"Si115–O199": 3.28, "Si116–N136": 3.16, "Si117–O213": 3.29}, "largest_move_of_a_host_atom_angstrom": {"within 5 Å": 1.5, "beyond": 0.9}, "hirshfeld_spins": {"Si237": 0.26, "Si117": 0.21, "Si115": 0.05, "N136": 0.04}, "hyperfine_couplings_MHz": [{"atom": "Si117", "isotope": "Si-29", "isotropic": -584.4, "principal_values": [-622.9, -569.8, -560.6]}, {"atom": "Si237", "isotope": "Si-29", "isotropic": -480.2, "principal_values": [-531.5, -458.5, -450.5]}, {"atom": "O187", "isotope": "O-17", "isotropic": -54.4, "principal_values": [-65.9, -48.8, -48.7]}, {"atom": "Si115", "isotope": "Si-29", "isotropic": -34.2, "principal_values": [-38.7, -32.5, -31.5]}], "localised_orbitals": [{"eV": 1.09, "spin": "up", "filling": 1.0, "share_on_the_near_atoms": 0.65, "largest_shares": {"Si237": 0.22, "Si117": 0.21, "O187": 0.04, "Si108": 0.04}}], "included_correction_for_periodic_images_eV": 0.06, "near_atoms_angstrom": {"Si237": [-0.08, 0.18, -0.32], "O213": [0.36, -0.06, 1.24], "O199": [-1.72, -0.11, -0.56], "N136": [-0.2, 2.0, -0.26], "Si117": [-0.02, -2.4, -1.04], "Si157": [1.34, -0.82, 2.24], "Si182": [-2.97, 0.2, 0.38], "Si115": [-0.12, 2.4, -1.94], "O188": [-2.45, 0.1, 1.9], "Si178": [0.06, 3.4, 0.67], "O185": [0.95, -2.38, 2.38], "N134": [3.0, -0.8, 1.78], "Si100": [1.91, 1.53, -2.69], "O202": [0.97, -0.1, 3.65], "O231": [1.57, 3.23, 1.22], "O187": [0.03, -3.82, -0.11], "Si108": [-2.06, -2.37, -2.33], "Si106": [-2.06, 1.6, -2.93], "Si103": [1.75, -2.45, -2.58], "O205": [-3.65, 1.62, 0.01], "N131": [0.0, 5.0, -0.03], "Si116": [-0.04, 4.78, -1.77], "Si101": [1.96, 5.21, -2.85], "Si107": [-2.04, 5.28, -2.82]}}, "higher_forms_without_the_electronic_search": {"HSE06": [{"eV_higher": 0.15, "net_spin_moment_mu_B": 1, "new_bonds_angstrom": {"Si108–O199": 1.8, "Si115–O213": 1.65, "Si117–Si237": 2.31, "Si157–Si237": 2.28, "O213–Si237": 1.64}, "broken_bonds_angstrom": {"Si115–O199": 3.1, "Si117–O213": 3.54, "Si157–O213": 3.19}}], "r²SCAN": [{"eV_higher": 0.19, "net_spin_moment_mu_B": 1, "new_bonds_angstrom": {"Si108–O199": 1.81, "Si115–O213": 1.66, "Si117–Si237": 2.31, "Si157–Si237": 2.28, "O213–Si237": 1.65}, "broken_bonds_angstrom": {"Si115–O199": 3.1, "Si117–O213": 3.55, "Si157–O213": 3.2}}, {"eV_higher": 0.6, "net_spin_moment_mu_B": 1, "new_bonds_angstrom": {"Si108–O199": 1.86, "Si115–Si237": 2.32, "Si157–Si237": 2.31, "O213–Si237": 1.65}, "broken_bonds_angstrom": {"Si115–O199": 3.13, "Si157–O213": 2.87}}, {"eV_higher": 1.23, "net_spin_moment_mu_B": 1, "new_bonds_angstrom": {"Si108–O199": 1.81, "Si115–Si116": 2.43, "N136–Si237": 1.76, "Si157–Si237": 2.33, "O213–Si237": 1.64}, "broken_bonds_angstrom": {"Si115–O199": 3.37, "Si116–N136": 3.28, "Si157–O213": 2.78}}]}}, {"charge": "−2", "formation_energy_eV": {"HSE06": 4.86, "HISS": 5.5, "r²SCAN": 4.32}, "in_HSE06": {"net_spin_moment_mu_B": 0, "atoms": [{"atom": "Si237", "bonds_angstrom": {"O213": 1.693, "Si157": 2.307, "Si117": 2.354}, "bond_angles_degrees": [102.0, 102.4, 116.1], "iao_charge": 0.15}, {"atom": "Si115", "bonds_angstrom": {"O213": 1.649, "N136": 1.692, "Si106": 2.305, "Si100": 2.322}, "bond_angles_degrees": [99.1, 102.0, 109.9, 110.5, 114.6, 119.1], "iao_charge": 0.92, "iao_charge_in_the_clean_stack": 0.95}, {"atom": "O199", "bonds_angstrom": {"Si182": 1.586, "Si108": 1.776}, "bond_angles_degrees": [136.0], "iao_charge": -0.96, "iao_charge_in_the_clean_stack": -0.89}, {"atom": "Si117", "bonds_angstrom": {"O187": 1.659, "Si103": 2.351, "Si237": 2.354, "Si108": 2.361}, "bond_angles_degrees": [90.0, 108.9, 110.0, 113.1, 114.2, 118.0], "iao_charge": 0.52, "iao_charge_in_the_clean_stack": 1.08}, {"atom": "O213", "bonds_angstrom": {"Si115": 1.649, "Si237": 1.693}, "bond_angles_degrees": [106.7], "iao_charge": -0.88, "iao_charge_in_the_clean_stack": -0.9}, {"atom": "Si157", "bonds_angstrom": {"O185": 1.63, "O202": 1.64, "N134": 1.744, "Si237": 2.307}, "bond_angles_degrees": [101.9, 102.3, 102.9, 112.5, 114.1, 123.1], "iao_charge": 1.31, "iao_charge_in_the_clean_stack": 1.73}], "new_bonds_angstrom": {"Si108–O199": 1.78, "Si115–O213": 1.65, "Si117–Si237": 2.35, "Si157–Si237": 2.31, "O213–Si237": 1.69}, "broken_bonds_angstrom": {"Si115–O199": 3.05, "Si117–O213": 3.45, "Si157–O213": 3.14}, "largest_move_of_a_host_atom_angstrom": {"within 5 Å": 2.37, "beyond": 0.4}, "localised_orbitals": [{"eV": 1.14, "spin": "both", "filling": 1.0, "share_on_the_near_atoms": 0.58, "largest_shares": {"Si237": 0.25, "Si92": 0.11, "Si100": 0.07, "Si117": 0.05}}], "included_correction_for_periodic_images_eV": 0.21, "near_atoms_angstrom": {"Si237": [0.79, -0.29, -0.35], "O213": [-0.34, 0.97, -0.19], "Si157": [1.35, -0.73, 1.85], "Si115": [-0.27, 1.85, -1.58], "O199": [-2.2, -0.49, -1.18], "Si117": [-0.07, -2.36, -1.06], "O188": [-2.22, -0.16, 1.55], "Si182": [-2.96, 0.03, 0.12], "O202": [0.72, 0.36, 2.89], "Si100": [1.83, 1.2, -2.32], "O187": [-0.16, -3.41, 0.22], "O185": [1.01, -2.15, 2.58], "N136": [-0.23, 3.43, -1.0], "Si108": [-2.16, -2.0, -2.11], "N134": [3.09, -0.76, 1.81], "O231": [1.52, 3.26, 1.13], "O205": [-3.49, 1.55, -0.06], "Si106": [-2.09, 1.56, -2.97], "Si103": [1.73, -2.59, -2.55]}}, "change of HSE06's formation energy in a cell of twice the area, eV": -0.03, "higher_forms_without_the_electronic_search": {"r²SCAN": [{"eV_higher": 0.53, "net_spin_moment_mu_B": 0, "new_bonds_angstrom": {"Si108–O199": 1.83, "Si115–Si237": 2.3, "Si157–Si237": 2.31, "O213–Si237": 1.63}, "broken_bonds_angstrom": {"Si115–O199": 3.02, "Si157–O213": 2.86}}, {"eV_higher": 0.92, "net_spin_moment_mu_B": 0, "new_bonds_angstrom": {"Si100–Si237": 2.55, "Si108–O199": 1.81, "Si115–Si116": 2.41, "N136–Si237": 1.81, "Si157–Si237": 2.36, "O213–Si237": 1.68}, "broken_bonds_angstrom": {"Si115–O199": 3.36, "Si116–N136": 3.28, "Si157–O213": 2.67}}]}}], "agreement_of_the_functionals": {"formation_energies_of_one_sign": "5 of 5"}, "run_times": ["r²SCAN relaxation in our DFT code, 37 runs (236 to 237 atoms): 60 to 650 s each on 16 vCPUs (AMD EPYC, AMD EPYC 9755, Intel Xeon, Intel Xeon 6975P-C).", "search of the defect's forms with the learned potential PET-MAD, 2 runs (237 atoms): 387 to 406 s each on 16 vCPUs (AMD EPYC).", "r²SCAN single point with a search for lower states in our DFT code, 4 runs (236 to 237 atoms): 93 to 343 s each on 16 vCPUs (AMD EPYC, Intel Xeon).", "r²SCAN rough single points on the proposed forms in our DFT code, 7 runs (237 atoms): 67 to 101 s each on 16 vCPUs (AMD EPYC, Intel Xeon).", "relaxations with a learned potential, and not DFT, 8 runs (237 atoms): 6 to 15 s each on one shared H100.", "r²SCAN relaxation in our DFT code, 27 runs (236 to 237 atoms): 11 to 27 s each on one H100.", "r²SCAN single point with a search for lower states in our DFT code, 6 runs (237 atoms): 11 to 21 s each on one H100.", "HSE06 relaxation in our DFT code (236 atoms): 245 s on 16 vCPUs (AMD EPYC).", "HSE06 single point with a search for lower states in our DFT code (236 atoms): 29 s on one H200.", "HSE06 relaxation in our DFT code, 13 runs (237 to 473 atoms): 15 to 106 s each on one H100.", "HSE06 single point with a search for lower states in our DFT code, 9 runs (237 atoms): 29 to 69 s each on one H100.", "HISS single point with a search for lower states in our DFT code, 5 runs (237 atoms): 44 to 57 s each on one H100.", "HISS single point with a search for lower states in our DFT code (236 atoms): 48 s on one H200.", "TASK single point with a search for lower states in our DFT code, 5 runs (237 atoms): 11 to 16 s each on one H100.", "TASK single point with a search for lower states in our DFT code (236 atoms): 90 s on 16 vCPUs (AMD EPYC).", "HSE06 relaxation in our DFT code (472 atoms): 36 s on one H200."]}